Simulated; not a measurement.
{"formula": "Cs3BaPb2Br9", "space_group": "P-3m1", "property": "orbital make-up of the electronic states", "method": {"name": "r²SCAN+rVV10, with Löwdin's projections of the states", "program": "our DFT code", "known_error": "In our tests on 61 crystals, our DFT code and VASP agreed within 0.05 eV on a centre and 1 point on a share nine times in ten, but another choice of orbitals often changes a share by 10 to 60% of itself, and typically moves a centre by 0.1 eV, or by 0.3 for an early metal's d and 0.7 for a metal's p."}, "notes": ["Our DFT code projects the states on free atoms' orbitals, made orthogonal by Löwdin's method, and our own script averages over energy, so counts and shares are approximate.", "A shell's centre is the mean energy of the middle 80% of its filled states, over all its element's atoms, and its marks are the means around their 10% and 90% points. Its count includes its share of the bonds, so a formally empty shell has one too.", "Energies are from the valence-band top, and states are counted down to −17 eV. A shell may have gaps between its marks, so its centre is a mean and needn't be a level. Weight in a distant band can pull a mark far out, and the centre too.", "The shares of the highest filled and the lowest empty state are means over any states that are degenerate with them. Those within 0.3 eV can differ, since a flatter band nearby can outweigh that state.", "The rest of the states lies in shells that aren't named, such as most elements' outer s, or in no orbital, as between the atoms. Most metals' empty p shells aren't projected on, so their neighbours' counts and shares take in part of that weight.", "The empty d shell of Ba is projected on for the shares, and not for the counts.", "The empty d shell of Cs isn't projected on, so the other atoms' shares take in part of that weight.", "The d shell of Ba is wide enough to take in part of the neighbours' states, so its weight in the filled states can be too high.", "These states are calculated without spin–orbit coupling, which would split Ba 5p, Br 4p, Cs 5p and Pb 6p.", "The remaining notes are on the crystal's structure and ground state.", "Without spin–orbit coupling, the gap in r²SCAN+rVV10 of a halide of Tl or Pb is typically about 10% too narrow.", "With spin–orbit coupling a gap in r²SCAN+rVV10 is usually too narrow, so it needn't be nearer the real one than the gap without."], "structure": {"cell": {"a": 8.325, "c": 10.876}, "sites": [["Cs", "1a", 0, 0, 0], ["Cs", "2d", "1/3", "2/3", 0.2714], ["Ba", "1b", 0, 0, 0.5], ["Pb", "2d", "1/3", "2/3", 0.8359], ["Br", "3e", 0.5, 0, 0], ["Br", "6i", 0.1633, 0.8367, 0.689]], "relaxed_in": "r²SCAN+rVV10", "starting_structure": "a calculated one from the Alexandria database"}, "values": {"filled_shells": {"Cs 5p": {"electrons_per_atom": 6.0, "centre_eV": -7.76, "lower_mark_eV": -7.8, "upper_mark_eV": -7.6}, "Ba 5p": {"electrons_per_atom": 6.0, "centre_eV": -11.82, "lower_mark_eV": -12.7, "upper_mark_eV": -11.7}, "Pb 6s": {"electrons_per_atom": 2.0, "centre_eV": -6.43, "lower_mark_eV": -8.5, "upper_mark_eV": -0.5}, "Pb 6p": {"electrons_per_atom": 1.4, "centre_eV": null, "lower_mark_eV": null, "upper_mark_eV": -2.1}, "Br 4p": {"electrons_per_atom": 5.6, "centre_eV": -1.77, "lower_mark_eV": -2.9, "upper_mark_eV": -1.1}}, "shares_within_0.3_eV_of_the_valence_band_top_percent": {"Br 4p": 71, "Pb 6s": 23, "Pb 6p": 2, "Ba 5d": 1, "the rest": 3}, "shares_within_0.3_eV_of_the_conduction_band_bottom_percent": {"Pb 6p": 70, "Br 4p": 7, "Ba 5d": 7, "the rest": 15}, "shares_of_the_highest_filled_state_percent": {"Br 4p": 71, "Pb 6s": 26, "Pb 6p": 1, "the rest": 2}, "shares_of_the_lowest_empty_state_percent": {"Pb 6p": 70, "Ba 5d": 7, "Br 4p": 4, "the rest": 18}}, "ground_state": {"method": "r²SCAN+rVV10", "program": "our DFT code", "energy_above_hull_meV_per_atom": 72, "magnetic_order": "none"}, "notes_on_the_results": {"notes": ["Part of Pb 6p lies far down, among the s bands, which pull its lower mark down to −14.1 eV, and can pull its centre too, which comes out at −4.47 eV, so neither is given as a value.", "The highest energy at which Cs 5p holds most of the states is −7.62 eV, with no empty range between that and the next filled states. The highest energy at which Ba 5p holds most of the states is −11.72 eV, and the next band begins 3.85 eV above that."]}, "run_times": {"this_property": ["Our DFT code, r²SCAN+rVV10 single point with density of states, 2 runs (15 atoms, 48 k-points, 320-point k-mesh for the density of states): 29 to 35 s each on 16 vCPUs (Intel Xeon).", "Of these, the runs added for the analysis of the shells (methods run: r²SCAN+rVV10) used 9.3 vCPU-minutes.", "Of these, the runs added for the analysis of the band edges (methods run: r²SCAN+rVV10) used 7.7 vCPU-minutes.", "A calculation may also rest on runs that weren't added for it."]}}